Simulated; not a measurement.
{"formula": "BaAcAgS3", "space_group": "Cmcm", "property": "spin–orbit splittings at the band edges", "method": {"name": "r²SCAN with spin–orbit coupling", "program": "dft", "known_error": "In our tests on 11 semiconductors with no atom heavier than tellurium, r²SCAN's split-off energies were typically 5% under the measured ones (in Carrier and Wei, arXiv:cond-mat/0403409), while its gaps are usually too narrow, and its spin splittings have had only one test against measurement (Sakano et al., arXiv:1205.3005)."}, "notes": ["The bands, and so the gap, were made self-consistent with spin–orbit coupling, with no atom moved.", "The crystal has an inversion, which with time reversal keeps every level twofold, so no band's spins are split.", "Coordinates of k are in the reciprocal axes of the conventional cell.", "The remaining notes are on the crystal's structure and ground state.", "r²SCAN+rVV10 puts Cu's and Ag's filled d levels too high, so such a compound's gap is typically 0.6 to 1.1 eV too narrow, and can close."], "values": {"r²SCAN_gap_without_the_coupling_eV": 2.35, "r²SCAN_gap_with_the_coupling_eV": 2.32, "valence_top_at": "Γ", "conduction_bottom_at": "zone-boundary point k = (0, 1, 0)", "valence_split_off_energy_eV": 0.052, "valence_spin_splitting_meV": 0, "valence_spin_splitting_coefficient_α_eV_Å": 0, "conduction_spin_splitting_meV": 0, "conduction_spin_splitting_coefficient_α_eV_Å": 0}, "structure": {"cell": {"a": 4.309, "b": 13.685, "c": 11.079}, "sites": [["Ag", "4c", 0, 0.4724, 0.25], ["Ba", "4c", 0, 0.7483, 0.25], ["Ac", "4a", 0, 0, 0], ["S", "4c", 0, 0.0808, 0.25], ["S", "8f", 0, 0.3585, 0.069]], "relaxed_in": "r²SCAN+rVV10", "starting_structure": "a calculated one from the Alexandria database"}, "ground_state": {"method": "r²SCAN+rVV10", "program": "dft", "energy_above_hull_meV_per_atom": 9, "magnetic_order": "none"}, "notes_on_the_results": {"notes": ["Without the coupling, the valence edge at Γ has three levels within 41 meV. With it, the second pair of levels there lies 50 meV lower than the first, and the third 67 meV lower. That fits one threefold level which the crystal field has split, with a split-off energy of 52 meV, though the levels' orbitals weren't examined. The coupling has the reverse of its sign in p orbitals, so papers often give this energy a minus sign.", "Without the coupling, the conduction edge isn't a threefold level that lies clear of the other bands, so it gets no split-off energy."]}, "run_times": {"this_property": ["r²SCAN single point, 2 runs (12 atoms): 22 s (40 k-points) and 27 s (144 k-points) on 4 vCPUs.", "r²SCAN single point with band energies, 3 runs (12 atoms, 40 k-points): from 16 s to 35 s (both of those: bands at 8 k-points) on 4 vCPUs, summing to 82 s.", "r²SCAN+SOC single point with band energies (12 atoms, 40 k-points, with a search for the band edges over many further k-points): 3.4 min on 16 vCPUs (AMD EPYC).", "Together these used 63 vCPU-minutes."]}}